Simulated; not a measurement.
{"formula": "Ba2ZnSb2", "space_group": "Ibam", "property": "Seebeck coefficient against doping and temperature", "of": {"carriers": "holes"}, "method": {"name": "Boltzmann equation at a constant relaxation time, on HSE06's bands with spin–orbit coupling, as our own script fitted them to its levels and r²SCAN's", "program": "The DFT code and BoltzTraP2 26.3.1", "known_error": "In our tests on 16 doped crystals with gaps under 1 eV in r²SCAN, it missed 66 measured coefficients by 20 μV/K in the median, and nine in ten by under 70."}, "notes": ["BoltzTraP2 interpolated the bands from 210 k-points that symmetry leaves distinct, and misses further points near the edges by about 1 meV.", "The undoped values hang on the gap, and the coefficient above all on the assumption that electrons and holes have the same relaxation time. At 300 K they hold only for a perfect crystal, since a real one's defects can outnumber so few carriers. At 300 K the coefficient can be tens of μV/K off, since the sums count no state over 18 kT from the Fermi level.", "Each mass is that of one parabolic band with as many holes and the same conductivity or Seebeck coefficient. Those are of the holes alone, and count the undoped crystal's own among them.", "The values without an axis are for grains of all orientations side by side.", "While one sign of carrier conducts, the coefficient depends on how the relaxation time changes with energy, and not on its length. The second set of values has scattering in proportion to the density of states, which in doped crystals missed measurements by more, nearly always falling short, and sometimes had the wrong sign.", "The highest power factor is sought among the dopings of 10¹⁷ to 10²¹ per cm³ that give the coefficient the carriers' own sign, and leave the Fermi level within 0.5 eV of the gap.", "Doping only moves the Fermi level in the static crystal's bands, which is crude at 10²¹ per cm³. Phonon drag and polarons are left out, and whether the crystal can be so doped or so heated isn't calculated.", "The remaining notes are on the crystal's structure and ground state.", "Without spin–orbit coupling, a narrow gap in r²SCAN+rVV10 of a compound of Sb, Te, Hg or Tl can be too wide as well as too narrow.", "With spin–orbit coupling a gap in r²SCAN+rVV10 is usually too narrow, so it needn't be nearer the real one than the gap without."], "structure": {"cell": {"a": 7.197, "b": 14.161, "c": 6.966}, "sites": [["Ba", "8j", 0.2038, 0.3632, 0], ["Zn", "4a", 0, 0, 0.25], ["Sb", "8j", 0.2054, 0.1104, 0]], "relaxed_in": "r²SCAN+rVV10", "starting_structure": "a measured one from the Crystallography Open Database"}, "values": {"net_doping_per_cm3": [1e+18, 1e+19, 1e+20, 1e+21], "seebeck_coefficient_microvolt_per_K": {"300 K": [455, 263, 102, 38], "600 K": [513, 360, 179, 68], "900 K": [140, 362, 236, 93]}, "seebeck_coefficient_with_scattering_by_density_of_states_microvolt_per_K": {"300 K": [385, 201, 59, 7], "600 K": [458, 290, 112, 26], "900 K": [189, 306, 159, 42]}, "seebeck_coefficient_by_axis_microvolt_per_K": {"a": {"300 K": [468, 274, 109, 24], "600 K": [537, 369, 185, 51], "900 K": [232, 381, 234, 77]}, "b": {"300 K": [430, 239, 84, 14], "600 K": [456, 327, 147, 34], "900 K": [-38, 281, 193, 59]}, "c": {"300 K": [479, 283, 113, 56], "600 K": [547, 382, 200, 91], "900 K": [250, 407, 263, 114]}}, "conductivity_over_relaxation_time_1e18_per_ohm_m_s": {"300 K": [0.061, 0.6, 5.6, 36], "600 K": [0.058, 0.54, 5.0, 36], "900 K": [0.25, 0.54, 4.5, 34]}, "conductivity_over_relaxation_time_by_axis_1e18_per_ohm_m_s": {"a": {"300 K": [0.054, 0.55, 5.5, 38], "600 K": [0.056, 0.53, 5.1, 35], "900 K": [0.22, 0.53, 4.6, 32]}, "b": {"300 K": [0.076, 0.72, 5.4, 18], "600 K": [0.059, 0.53, 4.4, 17], "900 K": [0.27, 0.47, 3.5, 16]}, "c": {"300 K": [0.052, 0.54, 5.7, 53], "600 K": [0.059, 0.56, 5.6, 54], "900 K": [0.26, 0.61, 5.5, 53]}}, "undoped_seebeck_coefficient_microvolt_per_K": {"300 K": 278, "600 K": 131, "900 K": 68}, "undoped_seebeck_coefficient_with_scattering_by_density_of_states_microvolt_per_K": {"300 K": 455, "600 K": 236, "900 K": 138}, "undoped_seebeck_coefficient_by_axis_microvolt_per_K": {"a": {"300 K": 593, "600 K": 289, "900 K": 169}, "b": {"300 K": 75, "600 K": -63, "900 K": -110}, "c": {"300 K": 354, "600 K": 261, "900 K": 185}}, "undoped_conductivity_over_relaxation_time_1e18_per_ohm_m_s": {"300 K": 2.3e-05, "600 K": 0.02, "900 K": 0.24}, "undoped_conductivity_over_relaxation_time_by_axis_1e18_per_ohm_m_s": {"a": {"300 K": 1.7e-05, "600 K": 0.016, "900 K": 0.21}, "b": {"300 K": 3.4e-05, "600 K": 0.025, "900 K": 0.28}, "c": {"300 K": 1.9e-05, "600 K": 0.018, "900 K": 0.24}}, "undoped_carriers_of_each_sign_per_cm3": {"300 K": 240000000000000.0, "600 K": 2.2e+17, "900 K": 3e+18}, "fermi_level_below_the_valence_band_top_eV": {"300 K": [-0.07, 0.0, 0.1, 0.34], "600 K": [-0.2, -0.08, 0.07, 0.33], "900 K": [-0.26, -0.17, 0.02, 0.31]}, "conductivity_mass_in_electron_masses": {"300 K": [0.46, 0.47, 0.51, 0.78], "600 K": [0.52, 0.53, 0.56, 0.79], "900 K": [0.59, 0.6, 0.63, 0.83]}, "seebeck_mass_in_electron_masses": {"300 K": [0.74, 0.76, 0.79, 1.3], "600 K": [0.82, 0.82, 0.86, 1.2], "900 K": [0.9, 0.9, 0.94, 1.1]}, "highest_power_factor_over_relaxation_time_1e10_W_per_m_K2_s": {"300 K": 6.0, "600 K": 18, "900 K": 32}, "doping_at_that_power_factor_per_cm3": {"300 K": 6e+19, "600 K": 3e+20, "900 K": 5e+20}, "seebeck_coefficient_at_that_power_factor_microvolt_per_K": {"300 K": 134, "600 K": 110, "900 K": 132}, "gap_of_these_bands_eV": 0.58}, "ground_state": {"method": "r²SCAN+rVV10", "program": "dft", "energy_above_hull_meV_per_atom": 0, "magnetic_order": "none"}, "notes_on_the_results": {"notes": ["The bands are r²SCAN's, corrected by a fit to HSE06's own levels at 36 k-points. Near the edges the fit misses a point that is left out of it by about 2 meV, on average.", "The bands have a gap of 0.58 eV, against a gap of 0.40 eV in r²SCAN with spin–orbit coupling.", "Within 0.3 eV of their top, the valence bands have maxima at Γ (one valley) and at Γ (one valley, 0.02 eV lower).", "The undoped crystal's own electrons and holes change the coefficient by 10 μV/K or more up to 10¹⁸ per cm³ at 600 K and up to 10¹⁹ at 900 K, and the second set's often at heavier doping and lower temperature too. Those values hang on the gap, and on giving electrons and holes the same relaxation time."]}, "run_times": {"this_property": ["r²SCAN single point, 2 runs (10 atoms): 12 s (32 k-points) and 15 s (128 k-points) on 4 vCPUs (AMD EPYC).", "r²SCAN single point with band energies (10 atoms, 72 k-points, bands at 80 k-points): 10 s on 16 vCPUs (AMD EPYC).", "r²SCAN single point with band energies (10 atoms, 72 k-points, bands at 22 k-points): 18 s on 4 vCPUs (AMD EPYC).", "r²SCAN+SOC single point with band energies, 7 runs (10 atoms, 48 k-points): from 12 s (bands at 6 k-points) to 42 s (bands at 60 k-points) on 16 vCPUs (AMD EPYC), summing to 3.2 min.", "Gaussian-process model of a hybrid's correction to the bands, 3 runs: 1 to 2 s each on 4 vCPUs (AMD EPYC), summing to 4 s.", "HSE06+SOC single point with band energies, 2 runs (10 atoms, 16 k-points, light settings): 2.7 min (bands at 12 k-points) and 3.6 min (bands at 18 k-points) on 16 vCPUs (AMD EPYC).", "BoltzTraP2, band interpolation and Boltzmann transport (10 atoms, 8 bands, 210 irreducible k-points): 6 s on 4 vCPUs (AMD EPYC).", "BoltzTraP2, band interpolation and search for valleys (10 atoms, 8 bands, 210 irreducible k-points): 5 s on 4 vCPUs (AMD EPYC).", "Together these used 2.7 vCPU-hours."]}}